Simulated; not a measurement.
{"formula": "NiPdCu2", "space_group": "P4/mmm", "property": "orbital make-up of the electronic states", "method": {"name": "r²SCAN, with Löwdin's projections of the states", "program": "our DFT code", "known_error": "In our tests on 61 crystals, our DFT code and VASP agreed within 0.05 eV on a centre and 1 point on a share nine times in ten, but another choice of orbitals often changes a share by 10 to 60% of itself, and typically moves a centre by 0.1 eV, or by 0.3 for an early metal's d and 0.7 for a metal's p."}, "notes": ["Our DFT code projects the states on free atoms' orbitals, made orthogonal by Löwdin's method, and our own script averages over energy, so counts and shares are approximate.", "A shell's centre is the mean energy of the middle 80% of its filled states, over all its element's atoms, and its marks are the means around their 10% and 90% points. Its count includes its share of the bonds, so a formally empty shell has one too.", "Energies are from the Fermi level, and states are counted down to −12 eV. A shell may have gaps between its marks, so its centre is a mean and needn't be a level. Weight in a distant band can pull a mark far out, and the centre too.", "Densities of states are of both spins, and are converged to about 5%, except beside narrow peaks and in dips. Those at the Fermi level are averaged over about 0.1 eV, so beside a steep edge they take in its tail.", "The rest of the states lies in shells that aren't named, such as most elements' outer s, or in no orbital, as between the atoms. Most metals' empty p shells aren't projected on, so their neighbours' counts and shares take in part of that weight.", "The remaining notes are on the crystal's structure and ground state.", "r²SCAN can give a metal moments that are too large, or that the real one lacks, and can choose the wrong order."], "structure": {"cell": {"a": 2.893, "c": 5.785}, "sites": [["Ni", "1a", 0, 0, 0], ["Pd", "1b", 0, 0, 0.5], ["Cu", "2h", 0.5, 0.5, 0.227]], "relaxed_in": "r²SCAN", "starting_structure": "a calculated one from the Alexandria database"}, "values": {"filled_shells": {"Ni 3d": {"electrons_per_atom": 8.9, "centre_eV": -1.61, "lower_mark_eV": -3.7, "upper_mark_eV": -0.4}, "Pd 4d": {"electrons_per_atom": 9.5, "centre_eV": -2.73, "lower_mark_eV": -4.8, "upper_mark_eV": -0.8}, "Cu 3d": {"electrons_per_atom": 9.7, "centre_eV": -2.57, "lower_mark_eV": -4.1, "upper_mark_eV": -1.1}}, "states_at_the_fermi_level_per_eV_per_atom": 0.58, "mean_states_per_eV_per_atom_in_ranges_from_the_fermi_level": {"−1.5 to 0 eV": 2.08, "−0.3 to 0 eV": 0.86, "0 to 0.3 eV": 0.56, "0 to 1.5 eV": 0.34}, "shares_at_the_fermi_level_percent": {"Ni 3d": 58, "Cu 3d": 19, "Pd 4d": 8, "the rest": 16}, "states_at_the_fermi_level_per_eV_per_atom_of_its_element": {"Ni 3d": 1.35, "Pd 4d": 0.18, "Cu 3d": 0.22}}, "ground_state": {"method": "r²SCAN", "program": "our DFT code", "energy_above_hull_meV_per_atom": 86, "magnetic_order": "antiferromagnetic"}, "notes_on_the_results": {"notes": ["Within 1.5 eV of the Fermi level the density of states, per eV and atom and averaged over about 0.1 eV, is highest (3.23) at −1.45 eV. It stays above half of that from −1.98 to −0.63 eV, which reaches beyond those 1.5 eV. Within 1.5 eV of the Fermi level it is lowest (0.24) at +0.50 eV."]}, "run_times": {"this_property": ["Our DFT code, r²SCAN single point with density of states (8 atoms, 432 k-points, 3,174-point k-mesh for the density of states, spin-polarised): 29 s on 16 vCPUs (AMD EPYC)."]}}